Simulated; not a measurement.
{"formula": "RbCaZnF6", "space_group": "Imma", "property": "effective masses", "method": {"name": "r²SCAN without spin–orbit coupling or phonons, as the bare bands' conductivity masses, averaged over each edge's carriers at 300 K", "program": "The DFT code and BoltzTraP2 26.3.1"}, "notes": ["A carrier's mass is the harmonic mean over directions.", "The distance to the next band is the least at one k-point, among the states within 0.1 eV of the edge.", "The moments are held in their order, which a real crystal may have lost at 300 K. Another order, even of nearly the same energy, can halve or double a heavy mass.", "Values are capped at 50 mₑ. A heavier mass is only rough, and the interpolation's noise can make it far too light.", "Coordinates of k are in the reciprocal axes of the conventional cell.", "The remaining notes are on the crystal's structure and ground state.", "By the formula's charges, its anions' p bands have holes, which r²SCAN tends to spread too far. A real crystal would probably trap those, on single anions or between two, and so have a wider gap.", "r²SCAN can choose the wrong magnetic order, or give one to a crystal that really has none."], "caution": "Some of these results are doubtful; see the notes after them.", "structure": {"cell": {"a": 7.405, "b": 7.571, "c": 9.774}, "sites": [["Rb", "4e", 0, 0.25, 0.6529], ["Ca", "4c", 0.25, 0.25, 0.25], ["Zn", "4a", 0, 0, 0], ["F", "4e", 0, 0.25, 0.079], ["F", "4e", 0, 0.25, 0.3712], ["F", "16j", 0.1792, 0.0323, 0.8669]], "relaxed_in": "r²SCAN", "starting_structure": "a calculated one from the Alexandria database"}, "values": {"electron_mass_mₑ": 8.9, "electron_masses_by_direction_mₑ": {"along c": 3.5, "along a": 24, "along b": "over 50"}, "electron_density_of_states_mass_mₑ": 11, "effective_density_of_conduction_states_at_300_K_per_cm3": 9.4e+20, "conduction_bottom_at": "zone-boundary point k = (0, 0.5, 0.5)", "distance_to_the_next_conduction_band_of_its_spin_eV": "over 5", "hole_mass_mₑ": 2.9, "hole_masses_by_direction_mₑ": {"along b": 1.3, "along c": 6.8, "along a": 7.6}, "hole_density_of_states_mass_mₑ": 3.5, "effective_density_of_valence_states_at_300_K_per_cm3": 1.6e+20, "valence_top_at": "Γ", "distance_to_the_next_valence_band_of_its_spin_eV": 0.32}, "ground_state": {"method": "r²SCAN", "program": "dft", "energy_above_hull_meV_per_atom": 31, "magnetic_order": "antiferromagnetic"}, "notes_on_the_results": {"notes": ["Electrons, whose edge lies at the zone-boundary point k = (0, 0.5, 0.5): 3.50 mₑ along c, 23.9 along a and 95 along b, with a harmonic mean of 8.87. Their density-of-states mass, with all bands and valleys, is 11.2 mₑ. At the edge's own wavevector, the next band of its spin lies 8.04 eV higher. Among the states within 0.1 eV of the edge, that vertical distance falls to about 6.61 eV.", "The gap of these bands, 0.44 eV, is well under HSE06's, 1.81, so their edges may be other states than the real ones, or have other shapes."], "on_the_method": {"known_error": "We have no test on magnets or on bands as narrow as its electrons', whose masses depend strongly on the functional, and whose real carriers often hop as small polarons."}}, "run_times": {"this_property": ["r²SCAN single point with band energies, 5 runs (18 atoms, 5×5×5 k-mesh, spin-polarised): from 22 s (bands at 57 k-points) to 70 s (bands at 320 k-points) on 16 vCPUs (Intel Xeon), summing to 3.9 min.", "BoltzTraP2, band interpolation and Boltzmann transport (18 atoms, 6 bands, 570 irreducible k-points): 5 s on 4 vCPUs (AMD EPYC).", "Together these used 62 vCPU-minutes."]}}